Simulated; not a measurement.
{"formula": "SrCa2Au3", "space_group": "Cmmm", "property": "electric field gradients and quadrupole couplings", "method": {"name": "r²SCAN", "program": "dft", "known_error": "These runs use's own PAW data, which differ from the ground state's."}, "notes": ["The gradients are for atoms at rest. Vzz is the tensor's principal value of largest size. A coupling is the size of eQVzz/h, for the isotope's tabulated quadrupole moment Q (Stone, IAEA, INDC(NDS)-0833, 2021). A site's number counts its element's sites in the structure's order.", "Spin–orbit coupling is left out, which can move the gradients at and beside Au. In our tests it moved some heavy elements' by next to nothing, and Bi's in Bi₂Se₃ by over half."], "caution": "Some of these results are doubtful; see the notes after them.", "values": {"sites": {"Sr": {"Vzz_1e21_V_per_m2": 2.02, "asymmetry": 0.34, "isotope": "87Sr", "quadrupole_coupling_size_MHz": 14.9, "highest_NQR_line_MHz": 2.45}, "Ca": {"Vzz_1e21_V_per_m2": -0.5, "asymmetry": 0.4, "isotope": "43Ca", "quadrupole_coupling_size_MHz": 0.495, "highest_NQR_line_MHz": 0.104}, "Au1": {"Vzz_1e21_V_per_m2": 9.52, "asymmetry": 0.75, "Vzz_axis": "along a", "isotope": "197Au", "quadrupole_coupling_size_MHz": 126, "highest_NQR_line_MHz": 68.6}, "Au2": {"Vzz_1e21_V_per_m2": -6.12, "asymmetry": 0.49, "Vzz_axis": "along a", "isotope": "197Au", "quadrupole_coupling_size_MHz": 80.9, "highest_NQR_line_MHz": 42.1}}}, "structure": {"cell": {"a": 5.199, "b": 15.548, "c": 3.68}, "sites": [["Sr", "2a", 0, 0, 0], ["Ca", "4i", 0, 0.3326, 0], ["Au", "2c", 0.5, 0, 0.5], ["Au", "4j", 0, 0.175, 0.5]], "relaxed_in": "r²SCAN", "starting_structure": "a calculated one from the Alexandria database"}, "ground_state": {"method": "r²SCAN", "program": "dft", "energy_above_hull_meV_per_atom": 56, "magnetic_order": "none"}, "notes_on_the_results": {"notes": ["By Löwdin's projections in the DFT code, Au1's d orbitals hold 9.70 electrons, and dxy + dx²−y² − (dxz + dyz)/2 − dz² is +0.01, with z along the axis of Vzz; Au2's d orbitals hold 9.71 electrons, and dxy + dx²−y² − (dxz + dyz)/2 − dz² is 0.00, with z along the axis of Vzz. These counts move charge from anions to cations, so they compare only between sites with like neighbours, and to about 0.03 electron. A positive imbalance makes Vzz more positive, but uneven p orbitals, which aren't counted, often outweigh it.", "The gradient at Au1 and Au2 is less sure than the known error says. Those of linear gold(I) were 11 to 38% too small, and those of square-planar gold(III) up to 1.9 mm/s off, most of all where the measured one is near zero.", "At Sr and Ca, a coarser mesh of k-points may change the gradient by up to a quarter, or by 0.04 × 10²¹ V/m² where it is small."]}, "run_times": {"this_property": ["r²SCAN single point with electric field gradients (6 atoms, 2,688 k-points): 60 s on 4 vCPUs (Intel Xeon).", "r²SCAN single point with electric field gradients on a coarser k-mesh as a check (6 atoms, 1,152 k-points): 23 s on 4 vCPUs (Intel Xeon).", "r²SCAN single point (6 atoms, 560 k-points): 38 s on 4 vCPUs (Intel Xeon).", "Together these used 8.1 vCPU-minutes."]}}